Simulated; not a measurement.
{"step": "Mo(C6H6)2* → Mo(C6H6)* + C6H6*", "covered_by": "Mo*, 32 in the cell, or 19.4 a nm²", "abbreviations": {"C6H6": "benzene, C6H6"}, "face": "tetragonal MoSi₂(112)", "about": "Part of a network of reactions for the thermal atomic layer deposition of MoSi2 on itself. The slab was cut from the crystal at rev-vdW-DF2's lattice (a = 3.215, c = 7.867 Å), and is 8.3 Å thick, with its lowest 57% of atoms held and Si outermost. In rev-vdW-DF2 it had the lowest surface energy of 19 endings of 9 low-index faces that aren't polar, each in its smallest cell, at chemical potentials midway between those of the film's equilibria with its two neighbouring solids. In rev-vdW-DF2's tests of this slab with Cl, CO and an adatom, a finer k-mesh than the energies' moved an energy of adsorption by up to 0.02 eV (1.8%), a wider cell (where the site was the same) by 0.03 eV (2.3%), and more held layers by 0.09 eV (7.4%), where the percentages are of those energies' mean size. Its outer atoms shift off their symmetric places, in patterns that lie within 0.02 eV a cell of one another. The film is taken to be this form of the crystal, though it may grow in another, or be amorphous.", "method": "Plane-wave PAW DFT in our DFT code. rev-vdW-DF2 made the structures and vibrations, from starts that learned potentials proposed, and r²SCAN+rVV10, optB88-vdW and RPBE are single points on those structures. optB88-vdW is close kin to rev-vdW-DF2, so their agreement shows little. RPBE has no dispersion, so it binds large fragments too weakly, to the slab and to each other. A star marks what is adsorbed. Energies are electronic, with no zero-point energy unless they say so. PET-MAD ran with D3 dispersion. The slab is Mo32Si80, with its lowest 64 atoms held, in a cell of 1.65 nm² by 27.5 Å, with a dipole correction. Its k-mesh is 2×2 shifted for structures and 2×2 shifted for energies, which are extrapolated from a Gaussian smearing of 0.2 eV. Each energy had a search for lower electronic states. rev-vdW-DF2's also tested for a magnet, and the other methods have spin only where it found one. In a bond or a structure the slab's atoms are marked (s) and the layer's (l), and z is from the slab's highest atom under the layer alone. Atoms count as bonded within 1.22 times the sum of their covalent radii plus 0.1 Å, and hollows of different stacking aren't told apart. Wavenumbers are with the slab held still, so by the reduced mass the stretch of a bond to one of its atoms is too low, by up to about half where that atom is much the lighter. The layer is held still too, so the stretch of a heavy atom's bond to one of its light atoms can be several times too low. The layer serves as the surface. Its atoms stay near their places in the lowest arrangement found in which all touch the slab, and none of the slab's moves by over about 1.8 Å. Each energy is taken against that layer alone. Whatever the equation names is added to the whole layer. Whether such a layer would form, or last at a process's temperature, isn't tested here. Each reactant and product is at its lowest found, in a cell of its own with the whole layer. But Mo(C6H6)2* was sought by landing the free molecule, so a lower form may lie behind a barrier. A path may pass through such a form, and the values still count from the given one.", "the_layer_alone_in_rev-vdW-DF2": {"copies_by_their_bonds": {"Mo to 2 Si": 8, "Mo to 1 Mo and 3 Si": 8, "Mo to 2 Mo and 5 Si": 8, "Mo to 1 Si": 8}, "contacts_of_bonding_length_between_copies": {"Mo–Mo": 88}}, "search": "The learned potential PET-MAD began 64 scans, and refined the lowest. Another search began from a low pose of Mo(C6H6)2* that DFT had relaxed. DFT tried only the lowest few paths, and a lower one may exist. Moves between sites are taken to be faster than the step.", "known_errors": ["Against 15 barriers of small molecules on Ru, Rh, Ir and NiAl, derived from measurements (three are those of functionals that match molecular beams, one of them RPBE), the mean absolute error was 0.41 eV (46% of the mean size) in rev-vdW-DF2, 0.50 (55%) in r²SCAN+rVV10, 0.35 (39%) in optB88-vdW and 0.16 (18%) in RPBE. On average rev-vdW-DF2 put the 7 from the gas 0.56 eV (77%) too low, the 5 splittings on the surface 0.29 eV (31%) too low and the 3 recombinations 0.28 eV (22%) too high. In rev-vdW-DF2, 29 differences between them of over 0.2 eV (0.87 on average) were 58% off, and 86% had the right sign. So rev-vdW-DF2 missed our pass mark (0.2 eV and 25%, with differences under 50% off and 85% right in sign). RPBE met it. Trends between faces are barely tested. No measured case had a halogen, a precursor or a large ligand, or was on Mo or a silicide.", "In all 26 whole reactions that were checked against tabulated enthalpies (of metal halides, carbonyls and RuO₄), all four methods put the way from the gaseous precursor to the film too far uphill, by a mean 1.6 to 1.9 eV a molecule (47% to 57% of the mean size). Their spread doesn't show this error, and how it's shared among the steps is unknown.", "That check is of clean faces. Among spectators only two values were checked, water's binding among O on Ru and CO's barrier to burning among O on Rh (with 0.44 of a layer, against the measured 0.5), and the mean absolute error was 0.18 eV (20% of the mean size) in rev-vdW-DF2, 0.33 (37%) in r²SCAN+rVV10, 0.18 (21%) in optB88-vdW and 0.27 (30%) in RPBE. These are too few for a pass.", "A lower arrangement may exist. A fragment that is no step's reactant has seldom had such a start.", "Of 161 random states and tops on covered faces, a search twice as long from another seed found one lower by over 0.1 eV for 29 (18%), by 1.12 eV at most, and only a higher one for 25. It found one for 1 of the 2 that had none.", "In 14 random cases with no spin in the narrower cells, VASP's r²SCAN+rVV10 gave the saddles' heights over their two ends within 0.008 eV of this program's on average (1.0% of their mean size), and 0.04 eV at worst."], "outcome": "On the lowest proposed path DFT couldn't converge this step's saddle, so the barrier is only an estimate, which may be too high or too low. The top is no stationary point: DFT relaxed it with its reacting coordinates held where PET-MAD's path was highest, and with springs on any other bond within the adsorbate that was about to part. ", "in_rev-vdW-DF2": {"apart": {"Mo(C6H6)2*": "Mo to 7 Mo; C to 1 Mo (×6); C to 2 Mo (×3); C to 3 Mo; H to 1 Mo"}, "at_the_top": {"bonds_to_the_slab_Å": {"Mo1–Mo(l)": [2.57, 2.66, 2.68, 2.77, 2.97, 3.06, 3.11], "C2–Mo(l)": [2.66, 2.66], "C6–Mo(l)": [2.48], "C8–Mo(l)": [2.35, 2.5], "C10–Mo(l)": [2.25], "C12–Mo(l)": [2.26], "C14–Mo(l)": [2.44], "C16–Mo(l)": [2.29], "C18–Mo(l)": [2.26, 2.53], "C20–Mo(l)": [2.25, 2.44], "C22–Mo(l)": [2.31, 2.56], "C24–Mo(l)": [2.2]}, "own_bonds_Å": {"Mo1–C2": 2.53, "Mo1–C4": 2.08, "C2–C4": 1.5, "Mo1–C6": 2.36, "C4–C6": 1.48, "C6–C8": 1.52, "C8–C10": 1.45, "C2–C12": 1.48, "C10–C12": 1.41, "C14–C16": 1.47, "C16–C18": 1.49, "C18–C20": 1.5, "C20–C22": 1.49, "C14–C24": 1.42, "C22–C24": 1.46}, "bader_charge_e": -1.99, "bader_charges_e": {"Mo1": 0.5, "C2": -0.27, "C4": -0.24, "C6": -0.27, "C8": -0.26, "C10": -0.14, "C12": -0.16, "C14": -0.16, "C16": -0.24, "C18": -0.29, "C20": -0.3, "C22": -0.24, "C24": -0.19}, "work_function_eV": {"the_layer_alone": 4.36, "with_it": 3.75}, "wavenumbers_cm-1": "95 114 129 139 144 149 159 169 212 240 246 299 308 317 365 371 419 483 518 526 530 539 551 553 603 642 677 710 719 727 734 798 800 811 817 834 837 841 866 894 895 916 948 973 979 1034 1049 1058 1076 1095 1117 1184 1205 1216 1245 1254 1277 1287 1290 1325 1335 1393 1426 2755 2890 2900 2916 2977 2999 3006 3007 3034 3068 3069 3082"}}, "notes": ["Mo(C6H6)2* is bound differently on the clean face (no bond to the slab), so the two faces' values are of unlike states.", "The clean face's top is no saddle.", "The two faces' tops are bound in unlike ways, so their difference includes a change of path."], "doubts": ["Some of these results are doubtful; see the notes after them."], "notes_on_the_results": {"doubts": ["Mo(C6H6)2* moves distant atoms of the slab or the layer by up to 1.56 Å, so its energy may include a change of the face itself.", "In rev-vdW-DF2 1 of 4 starts of Mo(C6H6)2* didn't stay as they were. The lowest of those moved an atom of the surface by 1.6 Å, 0.18 eV below the given state, which may be short-lived."]}, "run_times": ["a search for a fragment's layers with the learned potential PET-MAD (150 atoms): 8,400 s on 16 vCPUs (Intel Xeon).", "anneals by molecular dynamics, and relaxations with a learned potential, and not DFT (144 atoms): 134 s on one shared H100.", "relaxations with a learned potential, and not DFT (144 atoms): 2 s on one shared H100.", "rev-vdW-DF2 relaxation of a slab in our DFT code, 5 runs (144 atoms): 227 to 1,580 s each on 16 vCPUs (AMD EPYC, Intel Xeon).", "rev-vdW-DF2 single point on a slab in our DFT code, with a search for lower electronic states, 4 runs (144 to 169 atoms): 48 to 390 s each on 16 vCPUs (AMD EPYC, Intel Xeon).", "a search for a fragment's poses with the learned potential PET-MAD (169 atoms): 2,444 s on 16 vCPUs (AMD EPYC).", "a search for a step's saddles with the learned potential PET-MAD, 2 runs (169 atoms): 5,979 to 6,343 s each on 16 vCPUs (AMD EPYC, Intel Xeon).", "rev-vdW-DF2 search for a saddle and its ends in our DFT code, with the learned potential PET-MAD choosing the steps, 3 runs (169 atoms): 3,339 to 5,935 s each on 16 vCPUs (AMD EPYC, Intel Xeon).", "r²SCAN+rVV10 single point on a slab in our DFT code, with a search for lower electronic states, 2 runs (144 to 169 atoms): 206 to 431 s each on 16 vCPUs (AMD EPYC, Intel Xeon).", "optB88-vdW single point on a slab in our DFT code, with a search for lower electronic states, 2 runs (144 to 169 atoms): 63 to 177 s each on 16 vCPUs (AMD EPYC, Intel Xeon).", "RPBE single point on a slab in our DFT code, with a search for lower electronic states, 2 runs (144 to 169 atoms): 50 to 95 s each on 16 vCPUs (AMD EPYC, Intel Xeon).", "rev-vdW-DF2 relaxation of a held top in our DFT code, with the learned potential PET-MAD choosing the steps, 2 runs (169 atoms): 382 s each on 16 vCPUs (AMD EPYC).", "rev-vdW-DF2 force constants of an adsorbate by finite differences in our DFT code, 5 runs (169 atoms): 843 to 1,313 s each on 16 vCPUs (AMD EPYC)."]}